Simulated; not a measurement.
{"formula": "Hg2OCl", "space_group": "C2/c", "property": "electric field gradients and quadrupole couplings", "method": {"name": "r²SCAN+rVV10", "program": "dft", "known_error": "These runs use's own PAW data, which differ from the ground state's."}, "notes": ["The gradients are for atoms at rest. Vzz is the tensor's principal value of largest size. A coupling is the size of eQVzz/h, for the isotope's tabulated quadrupole moment Q (Stone, IAEA, INDC(NDS)-0833, 2021). A site's number counts its element's sites in the structure's order.", "Spin–orbit coupling is left out, which can move the gradients at and beside Hg. In our tests it moved some heavy elements' by next to nothing, and Bi's in Bi₂Se₃ by over half.", "The remaining notes are on the crystal's structure and ground state.", "The gap in r²SCAN+rVV10 is typically 20 to 30% too narrow, by our tests."], "structure": {"cell": {"a": 11.902, "b": 6.576, "c": 9.459, "beta": 106.7}, "sites": [["Hg", "4c", 0.25, 0.25, 0], ["Hg", "4e", 0, 0.6641, 0.25], ["Hg", "8f", 0.0448, 0.22, 0.3921], ["O", "8f", 0.0844, 0.3473, 0.9685], ["Cl", "8f", 0.1867, 0.1458, 0.6381]], "relaxed_in": "r²SCAN+rVV10", "starting_structure": "a calculated one from the Materials Project"}, "values": {"sites": {"Hg1": {"Vzz_1e21_V_per_m2": -63.6, "asymmetry": 0.31, "Vzz_axis": "towards a neighbouring O", "isotope": "201Hg", "quadrupole_coupling_size_MHz": 595, "highest_NQR_line_MHz": 302}, "Hg2": {"Vzz_1e21_V_per_m2": -62.2, "asymmetry": 0.03, "Vzz_axis": "towards a neighbouring O", "isotope": "201Hg", "quadrupole_coupling_size_MHz": 582, "highest_NQR_line_MHz": 291}, "Hg3": {"Vzz_1e21_V_per_m2": -41.4, "asymmetry": 0.7, "Vzz_axis": "towards a neighbouring Hg", "isotope": "201Hg", "quadrupole_coupling_size_MHz": 387, "highest_NQR_line_MHz": 209}, "O": {"Vzz_1e21_V_per_m2": -12.0, "asymmetry": 0.39, "isotope": "17O", "quadrupole_coupling_size_MHz": 7.44, "highest_NQR_line_MHz": 2.17}, "Cl": {"Vzz_1e21_V_per_m2": 12.5, "asymmetry": 0.39, "isotope": "35Cl", "quadrupole_coupling_size_MHz": 24.8, "highest_NQR_line_MHz": 12.7}}}, "ground_state": {"method": "r²SCAN+rVV10", "program": "dft", "energy_above_hull_meV_per_atom": 52, "magnetic_order": "none"}, "notes_on_the_results": {"notes": ["We haven't compared a gradient at Hg1, Hg2 and Hg3 with measurement, so the known error doesn't cover it.", "The remaining notes are on the crystal's structure and ground state.", "The crystal lies 52 meV per atom above another structure of this formula, a measured one (COD 9012342) in space group C2/c too but with its atoms arranged differently."]}, "run_times": {"this_property": ["r²SCAN+rVV10 single point with electric field gradients (16 atoms, 120 k-points): 57 s on 4 vCPUs (Intel Xeon)."]}}